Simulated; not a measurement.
{"formula": "V3As", "space_group": "Pm-3n", "property": "orbital make-up of the electronic states", "method": {"name": "r²SCAN, with Löwdin's projections of the states", "program": "our DFT code", "known_error": "In our tests on 61 crystals, our DFT code and VASP agreed within 0.05 eV on a centre and 1 point on a share nine times in ten, but another choice of orbitals often changes a share by 10 to 60% of itself, and typically moves a centre by 0.1 eV, or by 0.3 for an early metal's d and 0.7 for a metal's p."}, "notes": ["Our DFT code projects the states on free atoms' orbitals, made orthogonal by Löwdin's method, and our own script averages over energy, so counts and shares are approximate.", "A shell's centre is the mean energy of the middle 80% of its filled states, over all its element's atoms, and its marks are the means around their 10% and 90% points. Its count includes its share of the bonds, so a formally empty shell has one too.", "Energies are from the Fermi level, and states are counted down to −17 eV. A shell may have gaps between its marks, so its centre is a mean and needn't be a level. Weight in a distant band can pull a mark far out, and the centre too.", "Densities of states are of both spins, and are converged to about 5%, except beside narrow peaks and in dips. Those at the Fermi level are averaged over about 0.1 eV, so beside a steep edge they take in its tail.", "The rest of the states lies in shells that aren't named, such as most elements' outer s, or in no orbital, as between the atoms. Most metals' empty p shells aren't projected on, so their neighbours' counts and shares take in part of that weight."], "values": {"filled_shells": {"V 3d": {"electrons_per_atom": 4.1, "centre_eV": -1.63, "lower_mark_eV": -4.5, "upper_mark_eV": -0.3}, "As 4s": {"electrons_per_atom": 1.5, "centre_eV": -12.57, "lower_mark_eV": -13.1, "upper_mark_eV": -10.8}, "As 4p": {"electrons_per_atom": 3.8, "centre_eV": -4.96, "lower_mark_eV": -6.3, "upper_mark_eV": -2.9}}, "states_at_the_fermi_level_per_eV_per_atom": 0.4, "mean_states_per_eV_per_atom_in_ranges_from_the_fermi_level": {"−1.5 to 0 eV": 1.14, "−0.3 to 0 eV": 0.89, "0 to 0.3 eV": 0.32, "0 to 1.5 eV": 0.57}, "shares_at_the_fermi_level_percent": {"V 3d": 95, "As 4p": 1, "the rest": 4}, "states_at_the_fermi_level_per_eV_per_atom_of_its_element": {"V 3d": 0.51, "As 4s": 0.002, "As 4p": 0.015}}, "structure": {"cell": {"a": 4.704}, "sites": [["V", "6c", 0.25, 0, 0.5], ["As", "2a", 0, 0, 0]], "relaxed_in": "r²SCAN", "starting_structure": "a calculated one from the Materials Project"}, "ground_state": {"method": "r²SCAN", "program": "our DFT code", "energy_above_hull_meV_per_atom": 0, "magnetic_order": "none"}, "notes_on_the_results": {"notes": ["Within 1.5 eV of the Fermi level the density of states, per eV and atom and averaged over about 0.1 eV, is highest (1.47) at −0.50 eV. It stays above half of that from −2.48 to −0.12 eV. Within 1.5 eV of the Fermi level it is lowest (0.30) at +0.15 eV."]}, "run_times": {"this_property": ["Our DFT code, r²SCAN single point with density of states (8 atoms, 8×8×8 k-mesh, 14×14×14 k-mesh for the density of states): 11 s on 4 vCPUs (AMD EPYC)."]}}